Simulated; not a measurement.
{"material": "amorphous Ta₈₃Bi₁₇ oxide", "family": "optical oxide films and glasses", "design": {"base": "Ta", "second": "Bi", "second_percent": 17, "third": null, "third_percent": 0, "fourth": null, "fourth_percent": 0}, "nominal_atomic_percent": {"Bi": 5.11, "O": 69.97, "Ta": 24.92}, "method": "One cell of this glass, which learned potentials quenched from the melt and DFT then relaxed. One cell's values scatter about the glass's. Springs kept the hot anions from pairing. So fast a quench leaves more disorder than a real glass has, and the composition may really crystallise or unmix. VASP then calculated the cells in r²SCAN+rVV10 at one k-point, without spin. A learned potential proposes how the ions follow a strain or a field, and directions in which it slides are pinned. That can leave one cell's modulus a fifth too high. The moduli are Voigt's averages, an upper bound. Neighbours are counted within 1.32 times the cation's usual distance to its three nearest anions, and their means are over the cations. The mean bond length averages each kind of bond's median. The formation energy is from the elements' crystals and molecules, with no correction. The electrons' responses are plain r²SCAN's. The spectrum is of independent electrons on a finer mesh, with the empty bands raised by HSE06's shift. Tauc's line is fitted where α is 30,000 to 200,000 per cm, and no gap is given where it ends well below the cells' lowest transitions. The index is at 633 nm, from ε∞ in a finite field, with that spectrum's dispersion.", "check_against_measurements": {"summary": "Against measurements on dense films and bulk glasses of oxides and oxynitrides, this method's mean error, and its root-mean-square error in a change, were: density 1% low and 5% (45 cases); Young's modulus 18% low and 21% (29 cases); index 1% high and 3% (34 cases); dielectric constant κ 3% low and 37% (76 cases); Tauc gap 13% low and 23% (31 cases, and 1 with no value). Over amorphous materials of all sorts, they were 1% high and 2% for 50 bond lengths, and 1% high and 13% for 53 coordination numbers. No formation energy or thermal conductivity was compared.", "properties": {"density": {"bar": "met", "least_change_taken_as_resolved": "12%"}, "Young's modulus": {"bar": "missed, with an error in a change of 21% (23% among films), against a bar of 11% and 64% for predicting no change", "least_change_taken_as_resolved": "26%"}, "refractive index": {"bar": "missed, with an error in a change of 4.1% among films, against a bar of 3.5% and 19% for predicting no change", "least_change_taken_as_resolved": "7%"}, "dielectric constant κ": {"bar": "missed, with an error in a change of 37% (45% among films), against a bar of 15% and 90% for predicting no change", "least_change_taken_as_resolved": "57%"}, "Tauc gap": {"bar": "missed, with an error in a change of 23%, against a bar of 9% and 39% for predicting no change", "least_change_taken_as_resolved": "26%"}, "mean bond length": {"bar": "missed, with an error in a change of 2.7% among films, against a bar of 2% and 22% for predicting no change", "least_change_taken_as_resolved": "4%"}, "mean coordination number": {"bar": "missed, with an error in a change of 13% (15% among films), against a bar of 10% and 69% for predicting no change", "least_change_taken_as_resolved": "17%"}}}, "atoms_in_the_cell": {"Bi": 5, "O": 70, "Ta": 25}, "density_g_per_cm3": 7.776, "youngs_modulus_gpa": 77.795, "mean_coordination": 5.567, "mean_bond_length_angstrom": 1.995, "formation_energy_ev_per_atom": -2.819, "bulk_modulus_gpa": 52.532, "shear_modulus_gpa": 31.039, "failures": [], "structure_from_the_learned_potential": {"cubic_cell_side_angstrom": 11.335, "positions_angstrom": {"Bi": [[0.376, 10.75, 3.555], [11.276, 3.894, 5.639], [0.932, 2.153, 9.928], [0.573, 7.235, 2.728], [2.713, 10.029, 7.81]], "O": [[5.901, 4.102, 0.272], [8.981, 8.855, 0.685], [8.152, 7.266, 2.905], [3.242, 4.319, 9.102], [4.838, 1.199, 1.134], [5.567, 3.602, 7.918], [7.35, 1.349, 9.262], [1.721, 9.378, 5.157], [0.26, 10.856, 11.156], [5.268, 6.259, 7.277], [2.929, 6.663, 3.05], [3.273, 8.281, 0.504], [7.87, 9.598, 3.865], [11.29, 4.927, 0.944], [10.137, 6.49, 9.938], [1.338, 9.124, 2.134], [7.608, 5.298, 6.189], [5.85, 10.877, 10.284], [3.796, 8.178, 7.945], [9.242, 0.287, 11.293], [0.172, 4.119, 9.579], [10.897, 8.731, 3.977], [6.876, 7.666, 5.458], [1.143, 6.761, 4.889], [2.709, 5.719, 6.79], [10.41, 1.458, 8.997], [9.643, 9.021, 6.196], [9.947, 10.944, 2.294], [7.621, 1.931, 0.431], [8.033, 4.784, 3.648], [11.151, 4.318, 3.582], [6.033, 8.279, 1.363], [1.089, 2.152, 2.061], [10.272, 0.01, 5.076], [6.307, 9.056, 7.967], [5.732, 5.947, 2.257], [3.902, 7.69, 5.298], [10.283, 2.734, 0.15], [2.909, 3.069, 0.222], [6.54, 2.907, 5.438], [4.823, 2.351, 10.036], [9.403, 3.0, 5.371], [2.296, 4.128, 4.618], [8.753, 3.775, 9.69], [3.607, 5.67, 0.789], [2.445, 9.935, 9.826], [9.929, 6.6, 5.079], [7.72, 11.135, 6.788], [9.399, 2.473, 2.585], [8.378, 10.165, 9.486], [3.113, 0.23, 4.409], [4.154, 8.962, 2.978], [0.312, 8.391, 11.075], [7.993, 0.857, 3.886], [10.515, 9.202, 9.034], [3.873, 2.522, 6.24], [2.47, 11.296, 1.078], [1.025, 8.701, 7.455], [5.084, 0.538, 7.952], [4.839, 9.877, 5.863], [4.782, 5.093, 4.957], [6.774, 2.99, 2.627], [1.882, 6.867, 9.34], [7.178, 10.828, 1.643], [3.596, 2.485, 3.097], [10.943, 6.764, 7.366], [4.753, 6.111, 9.892], [0.993, 1.992, 5.256], [2.44, 1.608, 8.413], [8.57, 4.987, 0.782]], "Ta": [[6.936, 10.748, 8.548], [8.981, 1.931, 10.072], [3.012, 5.871, 4.9], [8.715, 10.44, 5.337], [6.998, 4.649, 1.762], [4.295, 7.319, 1.749], [10.022, 9.869, 10.739], [5.987, 1.221, 11.014], [8.189, 6.441, 4.645], [11.318, 8.04, 5.902], [3.018, 1.719, 1.494], [5.419, 8.08, 6.592], [2.785, 2.164, 4.798], [8.569, 0.734, 1.879], [7.629, 8.912, 2.034], [5.949, 4.503, 6.345], [1.805, 9.614, 0.235], [0.121, 7.557, 9.024], [7.95, 2.738, 4.235], [10.086, 4.771, 10.683], [3.459, 6.245, 8.487], [11.008, 3.363, 1.99], [4.219, 4.509, 10.832], [4.231, 2.136, 8.149], [3.504, 9.641, 4.557]]}}, "structure_relaxed_by_dft": {"cubic_cell_side_angstrom": 11.262, "positions_angstrom": {"Bi": [[0.381, 10.713, 3.511], [11.221, 3.962, 5.627], [0.909, 2.055, 9.901], [0.52, 7.169, 2.671], [2.722, 10.052, 7.77]], "O": [[5.963, 4.138, 0.227], [8.913, 8.778, 0.641], [8.078, 7.201, 2.826], [3.29, 4.193, 8.995], [4.798, 1.143, 1.229], [5.624, 3.539, 7.948], [7.267, 1.279, 9.257], [1.672, 9.351, 5.102], [0.288, 10.848, 11.041], [5.2, 6.18, 7.222], [2.888, 6.604, 3.0], [3.229, 8.201, 0.487], [7.765, 9.553, 3.794], [0.059, 4.925, 0.868], [10.049, 6.493, 9.842], [1.372, 9.073, 2.161], [7.521, 5.253, 6.135], [5.761, 10.675, 10.202], [3.754, 8.113, 7.897], [9.177, 0.309, 11.209], [0.205, 4.071, 9.466], [10.789, 8.697, 3.924], [6.783, 7.625, 5.381], [1.104, 6.721, 4.823], [2.638, 5.677, 6.742], [10.318, 1.414, 8.922], [9.555, 8.986, 6.15], [9.851, 10.811, 2.238], [7.59, 1.966, 0.439], [8.007, 4.733, 3.637], [11.012, 4.405, 3.543], [5.993, 8.209, 1.271], [1.078, 2.212, 2.126], [10.201, 0.044, 5.045], [6.28, 8.945, 7.907], [5.713, 5.901, 2.271], [3.82, 7.652, 5.251], [10.237, 2.719, 0.129], [2.907, 3.012, 0.224], [6.479, 2.827, 5.423], [4.852, 2.212, 10.075], [9.355, 2.978, 5.365], [2.201, 4.11, 4.585], [8.698, 3.796, 9.591], [3.608, 5.56, 0.79], [2.514, 9.924, 9.802], [9.836, 6.59, 5.053], [7.645, 11.087, 6.734], [9.354, 2.442, 2.578], [8.316, 10.068, 9.434], [3.08, 0.267, 4.343], [4.182, 8.872, 2.945], [0.306, 8.378, 11.013], [7.925, 0.828, 3.851], [10.485, 9.216, 8.944], [3.864, 2.59, 6.274], [2.416, 11.244, 1.156], [1.041, 8.673, 7.404], [5.048, 0.494, 7.91], [4.776, 9.824, 5.825], [4.723, 5.033, 4.913], [6.729, 2.964, 2.61], [1.857, 6.786, 9.318], [7.061, 10.825, 1.488], [3.608, 2.567, 3.134], [10.906, 6.726, 7.295], [4.727, 6.047, 9.825], [0.989, 2.01, 5.328], [2.446, 1.507, 8.385], [8.652, 4.892, 0.84]], "Ta": [[6.866, 10.654, 8.492], [8.896, 1.955, 9.996], [2.977, 5.846, 4.848], [8.631, 10.41, 5.273], [7.015, 4.621, 1.761], [4.277, 7.23, 1.705], [9.96, 9.835, 10.659], [5.994, 1.021, 11.077], [8.102, 6.416, 4.598], [11.245, 8.035, 5.839], [3.005, 1.737, 1.568], [5.341, 8.019, 6.552], [2.771, 2.192, 4.826], [8.516, 0.754, 1.864], [7.564, 8.868, 1.974], [5.879, 4.424, 6.329], [1.808, 9.583, 0.257], [0.136, 7.55, 8.945], [7.907, 2.723, 4.232], [10.076, 4.762, 10.556], [3.421, 6.191, 8.427], [10.927, 3.42, 1.967], [4.252, 4.417, 10.752], [4.233, 2.125, 8.188], [3.472, 9.592, 4.483]]}}, "run_times": ["melt and quench on the learned potential PET-MAD-S 1.6 (with VASP's single points, to correct its pressure), 6 runs (100 atoms): 5,553 to 5,997 s each on 4 vCPUs (AMD EPYC).", "r²SCAN+rVV10 relaxation in VASP, 6 runs (100 atoms): 571 to 1,766 s each on 16 vCPUs (AMD EPYC, Intel Xeon).", "r²SCAN response to a field in VASP, 4 runs (100 atoms): 1,502 to 4,625 s each on 16 vCPUs (AMD EPYC).", "r²SCAN response to a field in VASP (again, by damped steps, as the Born charges had missed their sum rule), 3 runs (100 atoms): 2,445 to 4,273 s each on 16 vCPUs (AMD EPYC).", "r²SCAN+rVV10 force constants in VASP, 4 runs (100 atoms): 458 to 822 s each on 16 vCPUs (AMD EPYC).", "r²SCAN+rVV10 elastic constants in VASP, 5 runs (100 atoms): 726 to 1,738 s each on 16 vCPUs (AMD EPYC, Intel Xeon).", "HSE06 levels in VASP, 4 runs (100 atoms): 287 to 454 s each on 16 vCPUs (AMD EPYC, Intel Xeon).", "r²SCAN optical spectrum in VASP, 4 runs (100 atoms): 502 to 1,001 s each on 16 vCPUs (AMD EPYC, Intel Xeon).", "r²SCAN+rVV10 elastic constants in VASP, with no result: 845 s on 16 vCPUs (AMD EPYC)."]}